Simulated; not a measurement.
{"formula": "RbBr", "space_group": "Fm-3m", "property": "the optical frequencies, with the atoms that move in each", "method": {"name": "lattice dynamics at Γ, starting from the crystal as relaxed in optB88-vdW", "program": "VASP 6.6.1", "run_in": "optB88-vdW", "as_run": ["VASP calculated the vibrations at Γ from displacements in optB88-vdW, for the relaxed crystal."], "in_general": "The harmonic frequencies at the zone centre of the primitive cell are calculated in the ground state's own method and magnetic order, for a metal or an insulator. They leave out the longitudinal shift, anharmonicity and the rest of the zone, so they can't show that a crystal is stable. Against 15 or more crystals' measurements, r²SCAN's and HSE06's highest frequency was typically 2 or 3% off, more if soft. Our DFT code gives the force constants, or VASP the forces on displaced atoms, from which our own scripts take them. The scripts impose the crystal's symmetry and the acoustic sum rule, and find the modes."}, "notes": ["VASP calculated the vibrations at Γ from displacements in optB88-vdW, for the relaxed crystal."], "structure": {"cell": {"a": 6.863}, "sites": [["Rb", "4a", 0, 0, 0], ["Br", "4b", 0.5, 0.5, 0.5]], "relaxed_in": "optB88-vdW", "starting_structure": "a measured one from the Crystallography Open Database"}, "values": {"lowest_optical_vibration_at_Γ_in_cm⁻¹": 94, "highest_vibration_at_Γ_without_the_longitudinal_shift_in_cm⁻¹": 94}, "notes_on_the_results": {"notes": ["Optical vibrations at Γ in cm⁻¹: 94 (×3). Its kinetic energy is 52% Br and 48% Rb. In a polar crystal these are the transverse frequencies.", "Each element's frequency in cm⁻¹, if one of its atoms moved in every primitive cell, all in step, with the other atoms held, as a root mean square over sites and directions: Rb 66 and Br 68. The root mean square of all the frequencies at Γ, with the three acoustic ones as zero, is 67 cm⁻¹."]}, "run_times": {"this_calculation": ["VASP, optB88-vdW forces in one displaced cell for Γ phonons, 2 runs (2 atoms, 5×5×5 k-mesh): 36 s each on 16 vCPUs (AMD EPYC)."]}}